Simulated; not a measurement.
{"series": "Crystals of Al and Rh", "what_changes": "the composition, and with it the structure", "about": "These values are gathered from the members' own records, and the series may have further members that aren't given here. A pair of members is compared in the methods that have both. The methods disagree on it if two put it in opposite orders, each by more than any stated margin, and it's otherwise too close to tell if one is within that margin. Signs are counted likewise. A percentage is null where the mean size is within the margin. Agreement between methods doesn't show that they're right.", "quantities": [{"quantity": "the static energy of formation from the elements, in eV an atom", "methods_and_checks": ["Plane-wave PAW DFT, with no Hubbard U or spin–orbit coupling. rev-vdW-DF2 made the structures, and the other functionals are single points on those. Each energy had a search for lower electronic states, and is extrapolated to no smearing. optB88-vdW is close kin to rev-vdW-DF2, so their agreement shows little, and RPBE has no dispersion, which leaves layered and molecular crystals strained or unbound. Against 26 measured enthalpies of formation of silicides and aluminides, the mean absolute error was 0.032 eV an atom (5.9% of the mean size) in rev-vdW-DF2, 0.046 (8.6%) in r²SCAN+rVV10, 0.049 (9.1%) in optB88-vdW and 0.026 (4.8%) in RPBE. In rev-vdW-DF2, 226 differences between them of over 0.1 eV an atom (0.29 on average) were 15% off, and 100% had the right sign. So rev-vdW-DF2 met our pass mark (0.07 eV an atom and 15%, with differences under 50% off and 85% right in sign). Other solids weren't checked."], "members": [{"member": "Rh2Al9 in P2_1/c (14)", "rev-vdW-DF2": -0.501, "r²SCAN+rVV10": -0.506, "optB88-vdW": -0.523, "RPBE": -0.491}, {"member": "Rh4Al13 in C2/m (12)", "rev-vdW-DF2": -0.601, "r²SCAN+rVV10": -0.638, "optB88-vdW": -0.621, "RPBE": -0.598}, {"member": "Rh2Al5 in P6_3/mmc (194)", "rev-vdW-DF2": -0.731, "r²SCAN+rVV10": -0.783, "optB88-vdW": -0.749, "RPBE": -0.729}, {"member": "RhAl in Pm-3m (221)", "rev-vdW-DF2": -1.07, "r²SCAN+rVV10": -1.155, "optB88-vdW": -1.075, "RPBE": -1.064}], "agreement": {"margin": 0.01, "all methods": {"on_each_member's_sign": {"agree": 4, "disagree": 0}, "on_each_pair's_order": {"agree": 6, "disagree": 0}}, "r²SCAN+rVV10 against rev-vdW-DF2": {"on_each_member's_sign": {"agree": 4, "disagree": 0}, "on_each_pair's_order": {"agree": 6, "disagree": 0}, "mean_difference": -0.0448, "mean_absolute_difference_as_percent_of_the_mean_size": 6.2, "mean_absolute_difference_in_changes_between_members_as_percent_of_their_mean_size": 13.9}, "optB88-vdW against rev-vdW-DF2": {"on_each_member's_sign": {"agree": 4, "disagree": 0}, "on_each_pair's_order": {"agree": 6, "disagree": 0}, "mean_difference": -0.0162, "mean_absolute_difference_as_percent_of_the_mean_size": 2.2, "mean_absolute_difference_in_changes_between_members_as_percent_of_their_mean_size": 2.9}, "RPBE against rev-vdW-DF2": {"on_each_member's_sign": {"agree": 4, "disagree": 0}, "on_each_pair's_order": {"agree": 6, "disagree": 0}, "mean_difference": 0.00525, "mean_absolute_difference_as_percent_of_the_mean_size": 0.7, "mean_absolute_difference_in_changes_between_members_as_percent_of_their_mean_size": 1.5}}}]}